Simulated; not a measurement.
{"formula": "CaC2", "space_group": "I4/mmm", "property": "relaxed structure and ground state", "method": {"name": "r²SCAN", "program": "dft", "in_general": "The crystal is relaxed with density functional theory in a plane-wave PAW code, using r²SCAN, a meta-GGA functional, with spin. DFT starts from a learned potential's guess (PET-MAD or PET-OMat) where that lies near the starting structure, and from the starting structure too where the guess goes far. A few collinear magnetic orders are tried wherever a moment survives, and the relaxation keeps the starting symmetry unless such an order lowers it. All this is at 0 K, for perfectly ordered crystals, without zero-point energy, spin–orbit coupling, a Hubbard U or long-range dispersion forces."}, "structure": {"cell": {"a": 3.866, "c": 6.393}, "sites": [["Ca", "2a", 0, 0, 0], ["C", "4e", 0, 0, 0.4021]], "relaxed_in": "r²SCAN", "starting_structure": "a calculated one from the Materials Project", "before_relaxation": {"space_group": "I4/mmm", "cell": {"a": 3.869, "c": 6.404}, "sites": [["Ca", "2a", 0, 0, 0], ["C", "4e", 0, 0, 0.4021]]}}, "values": {"volume_Å3_per_atom": 15.93, "density_g_per_cm3": 2.23, "formation_energy_eV_per_atom": -0.139, "cohesive_energy_eV_per_atom": 5.91, "band_gap_eV": 1.66, "least_direct_gap_eV": 2.72, "magnetic_order": "none"}, "notes_on_the_results": {"notes": ["Relaxed CaC₂: space group I4/mmm, 3 atoms in the primitive cell, 15.93 Å³ per atom, 2.23 g/cm³", "Neighbours: Ca has 10 C (2 at 2.57 and 8 at 2.80 Å). C has 1 C at 1.25 Å and 5 Ca (1 at 2.57 and 4 at 2.80 Å). The shortest Ca–Ca distance is 3.87 Å.", "Formation energy: −0.139 eV per atom, from fcc Ca (space group Fm-3m) and graphite (space group P6_3/mmc).", "Cohesive energy: 5.91 eV per atom, from free atoms. The elements' own are Ca 2.08, C 7.61.", "Magnetism: no moments survive from a start with parallel spins.", "Band gap (r²SCAN): 1.66 eV, indirect, from a point near k = (0, 0, 0.92) to the zone-boundary point k = (0.5, 0.5, 0). The least direct gap is 2.72 eV, at the zone-boundary point k = (0.5, 0.5, 0). Here k is in the reciprocal axes of the conventional cell."]}, "run_times": {"this_calculation": ["r²SCAN single point, 2 runs (3 atoms): 6 s (200 k-points, spin-polarised) and 6 s (800 k-points) on 4 vCPUs (AMD EPYC).", "r²SCAN relaxation (3 atoms, 200 k-points, 6 steps): 5 s on 4 vCPUs (AMD EPYC).", "r²SCAN single point with band energies, 2 runs (3 atoms, 200 k-points): 4 s (bands at 14 k-points) and 6 s (bands at 105 k-points) on 4 vCPUs (AMD EPYC).", "Together these used 1.8 vCPU-minutes."]}}